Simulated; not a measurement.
{"formula": "MgCdZn2Te4", "space_group": "I-42m", "property": "point defect", "of": {"defect": "In on Cd's site"}, "method": {"name": "DD-RSH-CAM supercell at one k-point, with the atoms held where r²SCAN+rVV10 left them after a search in PBEsol, and corrected for its size", "program": "VASP 6.6.1, with our DFT code for the band gap and the permittivities, and pydefect 0.10.1 for the correction", "known_error": "Seventeen donors' levels were 0.19 eV from measured ones on average, but the six deeper than 0.1 eV were 0.4 off and the worst 1.7."}, "notes": ["Charges from +1 to −1 were calculated, in a supercell of 48 atoms whose images lie 11.7 Å apart. There, at one mean-value k-point, away from Γ, VASP relaxed eleven defect structures with PBEsol, and then, with r²SCAN+rVV10, the best at each charge that the defect held. A relaxation stops, often at its first step in the second functional, once it is predicted to gain under 4 meV more in the first or 8 meV in the second, and that gain is counted. One that runs out of steps may have up to 50 meV left. The size correction (after Kumagai and Oba) uses a static permittivity of 9.5 to 9.6 by axis.", "VASP then ran DD-RSH-CAM on four of the defect's structures and on the perfect cell, with the atoms held. Those are the states that were stable in r²SCAN or might become so, and the hybrid hasn't tested any other charge. The valence-band top is the perfect cell's highest level, moved by r²SCAN's step from its k-point to the true top, and the gap of 2.7 eV is DD-RSH-CAM's by our DFT code. These values leave out spin–orbit coupling, which narrows the ground state's gap by 0.27 eV. DD-RSH-CAM's share of exact exchange falls from 100% at short range to 14% at long range, which is the inverse of the crystal's electronic permittivity, and is half way between at 0.4 Å.", "Only the nearest neighbours are listed, so longer bonds may be left out.", "The remaining notes are on the crystal's structure and ground state.", "The gap in r²SCAN+rVV10 is typically 20 to 30% too narrow, by our tests.", "With spin–orbit coupling a gap in r²SCAN+rVV10 is usually too narrow, so it needn't be nearer the real one than the gap without."], "structure": {"cell": {"a": 6.249, "c": 12.684}, "sites": [["Mg", "2a", 0, 0, 0], ["Cd", "2b", 0, 0, 0.5], ["Zn", "4d", 0, 0.5, 0.25], ["Te", "8i", 0.2469, 0.2469, 0.134]], "relaxed_in": "r²SCAN+rVV10", "starting_structure": "a calculated one from the Alexandria database"}, "values": {"host_band_gap_eV": 2.73, "stable_charges": [1, -1], "transition_levels": [{"charges": "+1/-1", "above_valence_band_eV": 2.2, "below_conduction_band_eV": 0.53}]}, "ground_state": {"method": "r²SCAN+rVV10", "program": "our DFT code", "energy_above_hull_meV_per_atom": 17, "magnetic_order": "none"}, "notes_on_the_results": {"notes": ["As the Fermi level rises through the gap, the defect's charge goes from +1 to −1. (+1/−1) lies 2.20 eV above the valence-band top and 0.53 eV below the conduction-band bottom. It takes more than one electron at once (negative U), and there the charge 0 lies 0.12 eV higher.", "Counting from the valence-band top, the study from r²SCAN+rVV10's energies, in HSE06's gap of 2.2 eV, has (+1/0) at 1.81 eV; (0/−1) at 2.00 eV. That puts (+1/0) 0.43 eV and (0/−1) 0.24 eV below HSE06's conduction-band bottom. That study's energy at a charge of 0 isn't plain r²SCAN's, whose self-interaction tends to spread a carrier. The trapped electron's energy is taken from its orbital, as calculated in the same structure without that carrier. Not all of that study's levels are settled.", "At a charge of +1, it has 4 Te at 2.78 Å, where Cd had 4 Te at 2.81 Å. At a charge of −1, it has 3 Te at 2.92 to 3.05 Å, 1 Mg at 2.99 Å and 2 Zn at 3.27 Å, where Cd had 4 Te at 2.81 Å (of which 1 Te is now 4.22 Å away), and lies 1.8 Å off the site.", "With self-interaction taken out, the study in r²SCAN traps an electron 0.43 eV from the conduction-band bottom, at a charge of 0. Methods can differ by half an eV or more on such a carrier, even on one structure."]}, "run_times": {"this_property": ["Our DFT code, r²SCAN DFPT permittivity and Born charges with their ground state (8 atoms, 75 k-points, 6×6×6 k-mesh for the density and further k-points of its own for the field's response): 36 s on 16 vCPUs (AMD EPYC).", "Our DFT code, RPA@r²SCAN dielectric matrix at one q-point with its ground state (8 atoms, 4 k-points, 1,033 empty bands, 150 eV screening cutoff): 27 s on 16 vCPUs (AMD EPYC).", "Our DFT code, DD-RSH-CAM single point (8 atoms, 75 k-points): 55 s on 16 vCPUs (AMD EPYC).", "Our DFT code, DD-RSH-CAM's screened stand-in single point with band energies (8 atoms, 75 k-points, bands at 3 k-points): 1.8 min on 16 vCPUs (AMD EPYC).", "Our DFT code, r²SCAN single point, 2 runs (8 atoms): 4 s (36 k-points) and 11 s (147 k-points) on 4 vCPUs.", "Our DFT code, r²SCAN single point with band energies, 2 runs (8 atoms, 36 k-points): 6 s (bands at 17 k-points) and 15 s (bands at 39 k-points) on 4 vCPUs (AMD EPYC).", "Our DFT code, HSE06 single point with band energies (8 atoms, 75 k-points, bands at 3 k-points): 95 s on 16 vCPUs (AMD EPYC).", "Our DFT code, r²SCAN single point with band energies (8 atoms, 75 k-points, bands at 4 k-points): 10 s on 4 vCPUs (AMD EPYC).", "Our DFT code, r²SCAN DFPT Γ-point phonons, permittivity and Born charges with their ground state (8 atoms, 75 k-points, 6×6×6 k-mesh for the density and further k-points of its own for the field's response): 44 s on 16 vCPUs (AMD EPYC).", "pydefect, finite-size charge corrections, 17 runs: 2 to 4 s each on 4 vCPUs (AMD EPYC), summing to 40 s.", "Its runs, timed or not, include those on the perfect crystal, and the semilocal search for the defect's structures."]}}